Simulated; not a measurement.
{"formula": "AuSn4", "space_group": "Ccce", "property": "dilute substitutional solute", "of": {"solute": "Ca"}, "method": {"name": "r²SCAN supercell, relaxed in a fixed cell and corrected for its strain", "program": "dft", "known_error": "In pure non-magnetic metals, plain r²SCAN missed 22 measured heats of solution by 0.13 eV on average and up to 0.5, 32 changes of volume by 0.6 Å³ and up to 3.8, with transition metals' the worst, and 18 bindings with a vacancy by 0.07 eV and up to 0.2, and all three heats at saturation were 0.3 to 0.7 eV too high; no compound was checked."}, "notes": ["One atom of Ca took the place of one of Sn or Au in a supercell of 60 atoms that repeats every 11.9 Å, and the atoms were relaxed in the fixed cell. Each of two unlike sites was calculated.", "The values leave out spin–orbit coupling.", "The remaining notes are on the crystal's structure and ground state.", "r²SCAN puts grey tin, the reference for Sn, about 0.1 eV per atom too far below white tin, the metal (against the real difference in Mehl et al., arXiv:2010.07168). So a metal's formation energy can be about 0.1 eV too high for each Sn atom, as our fit to measured intermetallics also finds, with a wide scatter. That changes its energy above the hull only where elemental Sn is a competing phase."], "caution": "Some of these results are doubtful; see the notes after them.", "values": {"replaces": "Sn", "heat_of_solution_from_its_element_eV": -1.71, "chemical_potential_of_the_replaced_atom_for_that_heat_from_its_element_eV": 0.0, "heat_of_solution_at_saturation_eV": 0.41, "change_of_volume_Å3_per_solute_atom": 4.2}, "structure": {"origin_choice": 2, "cell": {"a": 6.577, "b": 11.853, "c": 6.538}, "sites": [["Au", "4a", 0, 0.25, 0.25], ["Sn", "16i", 0.1647, 0.1194, 0.5852]], "relaxed_in": "r²SCAN", "starting_structure": "a measured one from the Crystallography Open Database"}, "ground_state": {"method": "r²SCAN", "program": "dft", "energy_above_hull_meV_per_atom": 85, "magnetic_order": "none"}, "notes_on_the_results": {"notes": ["Its heat of solution on Sn is −1.71 eV, counted from fcc Ca (space group Fm-3m), so dissolving it gives off heat. By these energies the host lies above a mixture of other phases, and so can't grow in equilibrium. The conditions that those would set stand in for its growth, with a chemical potential, counted from the element at 0 K, of 0.00 eV for Sn. The heat would be −0.09 eV on Au. At saturation the heat on Sn is 0.41 eV, with chemical potentials, counted from the elements at 0 K, of −2.12 eV for Ca and 0.00 eV for Sn, in equilibrium with elemental Sn, solid Au₂Sn₃ from our own calculations and solid CaAuSn from the Materials Project. That heat depends on how stable solid Au₂Sn₃ really is, for which only a predicted structure was used. The higher the heat at saturation, the less dissolves. The host lies 85 meV per atom above its competing phases of other formulas, and is taken as level with them for the chemical potentials, which is a convention: setting them by the host and some of those phases could move a heat by many times that much.", "With the Ca on Sn, relaxing moves the nearest atoms: 2 Au by 0.16 Å outwards on average; 6 Sn by between 0.08 Å inwards and 0.18 Å outwards. The Ca ends 0.03 Å off the site, and as nearest neighbours has 2 Au at 3.05 Å and 7 Sn at 3.19 to 3.45 Å. By the cell's stress and the host's bulk modulus, each atom of Ca would swell the crystal by 4.2 Å³, or 17% of a mean atom's volume. This state has no moments, and no run started with one on the solute.", "On Au the Ca would change the volume by +21.5 Å³, ends 0.68 Å off the site, and has 8 Sn at 3.08 to 3.33 Å.", "No site between the atoms was calculated. Each cell was relaxed again after the Ca had been pushed 0.3 Å off its place, so that no symmetry could hold it. That lowered the cell's energy by 0.04 eV for the lone Ca on Au, and the results above are for that form. A lower form may still have been missed. Zero-point motion and the entropy of vibrations are left out.", "The remaining notes are on the crystal's structure and ground state.", "The crystal's relaxation began in space group Aea2 with 10 atoms in the primitive cell, and ended within 0.03 Å of the higher symmetry of space group Ccce."]}, "run_times": {"this_property": ["Choice of a supercell: 2 s on 16 vCPUs (Intel Xeon).", "r²SCAN single point, 6 runs: from 13 s (10 atoms, 750 k-points) to 6.7 min (60 atoms, 5×5×5 k-mesh) on 16 vCPUs (AMD EPYC), summing to 17 min.", "r²SCAN relaxation in a fixed cell, 7 runs (60 atoms, 16 k-points): from 71 s (5 steps) to 5.2 min (11 steps) on 16 vCPUs (AMD EPYC), summing to 17 min.", "Together these used 9.1 vCPU-hours.", "Its runs, timed or not, include those on the perfect crystal, but not any shared ones behind its elements' energies and its competing phases."]}}